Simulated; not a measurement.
{"formula": "Ca5AgAu2", "space_group": "I4/mcm", "property": "Mössbauer parameters", "of": {"nucleus": "197Au"}, "method": {"name": "r²SCAN", "program": "dft", "known_error": "Those of linear gold(I) were 11 to 38% too small, and those of square-planar gold(III) up to 1.9 mm/s off, most of all where the measured one is near zero."}, "notes": ["Spin–orbit coupling is left out, which can move the gradients at and beside Au. In our tests it moved some heavy elements' by next to nothing, and Bi's in Bi₂Se₃ by over half.", "The line was fitted to shifts from −1.47 to +2.45 mm/s, so one outside that range may be further off."], "values": {"sites": {"Au": {"isomer_shift_mm_per_s": null, "quadrupole_splitting_mm_per_s": -1.03, "Vzz_1e21_V_per_m2": -9.63, "asymmetry": 0.25, "Vzz_axis": "at right angles to c (towards a neighbouring Au)"}}}, "structure": {"cell": {"a": 7.904, "c": 14.632}, "sites": [["Ca", "4c", 0, 0, 0], ["Ca", "16l", 0.1676, 0.6676, 0.1414], ["Ag", "4a", 0, 0, 0.25], ["Au", "8h", 0.3701, 0.8701, 0]], "relaxed_in": "r²SCAN", "starting_structure": "a calculated one from the Alexandria database"}, "ground_state": {"method": "r²SCAN", "program": "dft", "energy_above_hull_meV_per_atom": 0, "magnetic_order": "none"}, "notes_on_the_results": {"notes": ["The parameters are for atoms at rest. Velocities are for the γ ray of 77.3 keV. The splitting has the sign of eQVzz, for the ground level's tabulated quadrupole moment Q of +547 mb (Stone, IAEA, INDC(NDS)-0833, 2021).", "At Au the isomer shift comes out as +7.06 mm/s.", "By Löwdin's projections in the DFT code, Au's d orbitals hold 9.69 electrons, and dxy + dx²−y² − (dxz + dyz)/2 − dz² is 0.00, with z along the axis of Vzz. These counts move charge from anions to cations, so they compare only between sites with like neighbours, and to about 0.03 electron. A positive imbalance makes Vzz more positive, but uneven p orbitals, which aren't counted, often outweigh it.", "The isomer shift is against a source in Pt, from the density at the nucleus by a straight line that is fitted to the measured shifts of 12 sites. It misses those by nearly a fifth of their range, so the shift isn't given as a value."]}, "run_times": {"this_property": ["r²SCAN single point with electric field gradients (16 atoms, 432 k-points): 67 s on 4 vCPUs (Intel Xeon).", "r²SCAN single point with electric field gradients on a coarser k-mesh as a check (16 atoms, 200 k-points): 92 s on 4 vCPUs (Intel Xeon).", "r²SCAN single point (16 atoms, 200 k-points): 38 s on 4 vCPUs (AMD EPYC).", "Together these used 13 vCPU-minutes."]}}